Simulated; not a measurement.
{"title": "H₂(g) + Cl* → H* + HCl(g), at a surface Si atom on Cl-covered Si₀.₅Ge₀.₅(001)-2×1, strained to the lattice of Si (−2.0%)", "sort": "exchange with a surface group", "process": "epitaxy on Si₀.₅Ge₀.₅ from the vapour, or its doping, pretreatment or contamination", "equation": "H₂(g) + Cl* → H* + HCl(g)", "surface": "Cl-covered Si₀.₅Ge₀.₅(001)-2×1, strained to the lattice of Si (−2.0%): rows of dimers, eight to a cell. Each dangling bond bears Cl. The site is a surface Si atom. In the equation, * marks a group on the surface.", "molecules": ["hydrogen"], "series": [{"series": "exchange with a surface group, as the crystal changes (reaction: H₂(g) + Cl* → H* + HCl(g); face: (001)-2×1; cover of the other sites: Cl; strain: that of growth on Si; at a surface Si atom)", "what_changes": "the crystal", "here": "Si₀.₅Ge₀.₅"}, {"series": "exchange with a surface group, as the reaction changes (crystal: Si₀.₅Ge₀.₅; face: (001)-2×1; cover of the other sites: Cl; strain: that of growth on Si; at a surface Si atom)", "what_changes": "the reaction", "here": "H₂(g) + Cl* → H* + HCl(g)"}], "method": {"slab": "The slab has 7 atomic layers, and was built, before its strain, at the weighted mean of the r²SCAN+rVV10 lattice constants of Si and Ge. Its atoms are in one fixed random arrangement, apart from the site's, and other arrangements would give other values. Its lowest two layers are held, as is the underside's ending of H. The top's reconstruction and cover were chosen, and weren't tested against others. For this record DFT relaxed all but the 64 held atoms of the slab's 160 (Ge₅₅Si₅₇H₃₂Cl₁₆), in a periodic cell of 15.37 by 15.37 Å at 90° (2.36 nm²) that is 30 Å high.", "dft": "Plane-wave PAW DFT in our DFT code, with a cutoff of 510 eV (around which the plane waves fade out), the single k-point (0.25, 0.25), Gaussian smearing of 0.02 eV and a dipole correction. Each gas is one molecule in a box, at the same cutoff. Structures were converged on r²SCAN+rVV10's own forces, to 0.03 eV/Å unless a doubt says otherwise, by our optimiser, in which a learned potential only chooses the next point. Each energy is then a single point with a search for lower electronic states, magnetic ones included. The values in HSE06-D3(BJ), rev-vdW-DF2, RPBE and ωB97M-V are such single points on r²SCAN+rVV10's structures, and not those methods' own minima or saddles. RPBE has no dispersion term, so can put a state that dispersion binds, as it does a large adsorbed molecule, far too high.", "search": "Paths were searched with the potential PET-MAD (PET-MAD-S 1.6, learned from r²SCAN without spin), with D3(BJ) added. From 1 choice of reacting atoms it relaxed 112 poses with the bonds half made, tried to climb from 16 of them to saddles, and drove the bonds from 10 other starts, and found 26 paths, repeats included. One of the lowest paths was then tried in DFT. Each saddle has a negative curvature in DFT, and was followed down on both sides. A lower path, or another reaction altogether, may exist. Any barrier between the gas and the path's start wasn't searched for in DFT.", "clusters": "A value “on a cluster” is the slab's in ωB97M-V, plus the named method's less ωB97M-V's on H11ClGeSi3, which is cut from each structure around the reacting atoms, with H on its 9 cut bonds. A gas is its own cluster. Those runs are our DFT code's, all-electron and scalar-relativistic, with the functionals in x2c-TZVPPall with added diffuse functions, and with no counterpoise correction. CCSD(T) is on restricted Hartree–Fock orbitals, with a frozen core and frozen natural orbitals, in x2c-TZVPPall, and MP2 adds the step to x2c-QZVPPall with diffuse functions, without extrapolating. Whatever the cluster leaves out, such as most of a molecule's binding by dispersion, stays the hybrid's. As a test of the cut, the change from r²SCAN+rVV10 to ωB97M-V in the barrier differs by 0.04 eV between cluster and slab, or 2% of that value.", "zero_point_terms": "They are harmonic, from the vibrations of 7 atoms at and around the reacting bonds, with all the others held. Each is for r²SCAN+rVV10's own states, and needn't suit a method whose value is between others.", "warnings": "The optimiser's points go through the program's interface for dynamics, which can warn of a trajectory's energy whenever the search jumps to an unrelated structure. A real change of electronic state at a given structure shows against its single point, and is then listed as a doubt."}, "known_errors": ["This sort of step hasn't been checked against measurements. Where 17 of our saddles' energies from the gas were set against experiments, mostly for small molecules on silicon and metals, r²SCAN+rVV10 was off by 0.38 eV on average (70% of their mean size), and too low in 16. On the same structures the error was 0.30 eV (55%) in rev-vdW-DF2, 0.28 eV (51%) in RPBE.", "In 94 random steps of this kind, a second search with two to four times the tries found a path more than 0.1 eV lower, or one with no barrier, in 6, where barriers averaged 1.0 eV. Six slower ones hadn't ended, and neither search can find a mechanism that wasn't among its routes.", "On our structures, mostly of non-metals, VASP's single points repeated 133 of r²SCAN+rVV10's barriers to 0.008 eV on average (1% of their mean size), and 159 reaction energies to 0.012 eV (1%). A finer k-mesh moved such values by under 0.01 eV on average (under 1%), and by 0.17 eV at most.", "Energies are electronic ones, extrapolated to no smearing, with no zero-point, thermal or entropy terms and no spin–orbit coupling. They hold for this slab and coverage, and the slab's size wasn't varied for this case."], "reacting_bonds": {"site_and_mechanism": "the two bonds swap partners", "bonds_to_form": ["H161–Si11", "H162–Cl159"], "bonds_to_break": ["H161–H162", "Si11–Cl159"]}, "outcome": "One saddle was found on the path.", "values": [{"quantity": "barrier", "definition": "The energy of the saddle less that of the path's start.", "eV": {"r²SCAN+rVV10": 1.95, "CCSD(T) on a cluster": 2.15, "HSE06-D3(BJ)": 1.96, "rev-vdW-DF2": 1.9, "RPBE": 2.28, "ωB97M-V": 2.07}, "agreement": "The slab's 4 methods with dispersion span 0.17 eV, or 9% of r²SCAN+rVV10's value.", "zero_point_term_to_add_eV": {"r²SCAN+rVV10": 0.04}}, {"quantity": "saddle's energy from the gas", "definition": "The energy of the saddle less that of the reactants apart. It's negative where the saddle lies below the gas's level.", "eV": {"r²SCAN+rVV10": 1.92, "CCSD(T) on a cluster": 2.11, "HSE06-D3(BJ)": 1.9, "rev-vdW-DF2": 1.86, "RPBE": 2.29, "ωB97M-V": 2.02}, "agreement": "The slab's 4 methods with dispersion agree on the sign, and span 0.16 eV, or 8% of r²SCAN+rVV10's value. RPBE, without dispersion, has the same sign as r²SCAN+rVV10.", "zero_point_term_to_add_eV": {"r²SCAN+rVV10": 0.08}}, {"quantity": "reverse barrier", "definition": "The energy of the saddle less that of the path's end.", "eV": {"r²SCAN+rVV10": 1.33, "CCSD(T) on a cluster": 1.59, "HSE06-D3(BJ)": 1.38, "rev-vdW-DF2": 1.28, "RPBE": 1.78, "ωB97M-V": 1.48}, "agreement": "The slab's 4 methods with dispersion span 0.20 eV, or 15% of r²SCAN+rVV10's value.", "zero_point_term_to_add_eV": {"r²SCAN+rVV10": -0.03}}, {"quantity": "adsorption energy", "definition": "The energy of the path's start less that of the reactants apart. It's negative where the gas binds, before it reacts. Only places near the reacting sites were searched.", "eV": {"r²SCAN+rVV10": -0.03, "CCSD(T) on a cluster": -0.04, "HSE06-D3(BJ)": -0.05, "rev-vdW-DF2": -0.04, "RPBE": 0.01, "ωB97M-V": -0.04}, "agreement": "The slab's 4 methods with dispersion agree on the sign, and span 0.02 eV.", "zero_point_term_to_add_eV": {"r²SCAN+rVV10": 0.04}}, {"quantity": "reaction energy", "definition": "The energy of the products apart less that of the reactants apart. It's negative where the step releases energy. The surface after was relaxed from this path's end, and may not be in its lowest form.", "eV": {"r²SCAN+rVV10": 0.77, "CCSD(T) on a cluster": 0.69, "HSE06-D3(BJ)": 0.74, "rev-vdW-DF2": 0.76, "RPBE": 0.49, "ωB97M-V": 0.72}, "agreement": "The slab's 4 methods with dispersion agree on the sign, and span 0.05 eV, or 6% of r²SCAN+rVV10's value. RPBE, without dispersion, has the same sign as r²SCAN+rVV10.", "zero_point_term_to_add_eV": {"r²SCAN+rVV10": 0.08}}, {"quantity": "reaction energy before anything leaves", "definition": "The energy of the path's end less that of the reactants apart.", "eV": {"r²SCAN+rVV10": 0.59, "CCSD(T) on a cluster": 0.52, "HSE06-D3(BJ)": 0.53, "rev-vdW-DF2": 0.58, "RPBE": 0.51, "ωB97M-V": 0.54}, "agreement": "The slab's 4 methods with dispersion agree on the sign, and span 0.06 eV, or 10% of r²SCAN+rVV10's value. RPBE, without dispersion, has the same sign as r²SCAN+rVV10.", "zero_point_term_to_add_eV": {"r²SCAN+rVV10": 0.11}}, {"quantity": "desorption energy of what leaves", "definition": "The energy of the products apart less that of the path's end. It includes the surface's relaxation afterwards, and no barrier to it was searched for.", "eV": {"r²SCAN+rVV10": 0.18, "CCSD(T) on a cluster": 0.17, "HSE06-D3(BJ)": 0.22, "rev-vdW-DF2": 0.18, "RPBE": -0.02, "ωB97M-V": 0.17}, "agreement": "The slab's 4 methods with dispersion agree on the sign, and span 0.05 eV, or 28% of r²SCAN+rVV10's value.", "zero_point_term_to_add_eV": {"r²SCAN+rVV10": -0.03}}], "rate_constants": {"about": "log₁₀ of rates in s⁻¹ over one saddle at one site, by harmonic transition-state theory. Each takes its method's energies, and r²SCAN+rVV10's quantum vibrations of the atoms that the zero-point terms cover, with those under 50 cm⁻¹ raised to that. The spread is that of the methods with dispersion. It isn't the whole error, since tunnelling, other paths, anharmonic motion and the other atoms' entropy are left out. None is given where a barrier is too low for the theory, or from a molecule that the method binds by under 3kT. They haven't been checked against measurements, and aren't rates of growth or etching.", "tables": [{"of": "From the gas over the saddle. It's for a free site and an ideal gas at 1 Torr, and holds while adsorbed molecules mostly desorb again. None is given where they would mostly fill the site.", "rates": [{"celsius": 400, "log10_per_second": {"r²SCAN+rVV10": -10.4, "CCSD(T) on a cluster": -11.8, "HSE06-D3(BJ)": -10.3, "rev-vdW-DF2": -9.9, "RPBE": -13.2, "ωB97M-V": -11.2}, "spread_in_decades": 1.9}, {"celsius": 600, "log10_per_second": {"r²SCAN+rVV10": -7.0, "CCSD(T) on a cluster": -8.1, "HSE06-D3(BJ)": -6.9, "rev-vdW-DF2": -6.7, "RPBE": -9.2, "ωB97M-V": -7.6}, "spread_in_decades": 1.4}, {"celsius": 800, "log10_per_second": {"r²SCAN+rVV10": -4.9, "CCSD(T) on a cluster": -5.8, "HSE06-D3(BJ)": -4.8, "rev-vdW-DF2": -4.6, "RPBE": -6.6, "ωB97M-V": -5.4}, "spread_in_decades": 1.2}, {"celsius": 1000, "log10_per_second": {"r²SCAN+rVV10": -3.4, "CCSD(T) on a cluster": -4.1, "HSE06-D3(BJ)": -3.3, "rev-vdW-DF2": -3.2, "RPBE": -4.9, "ωB97M-V": -3.8}, "spread_in_decades": 0.9}]}, {"of": "Backwards from the path's end over the saddle. The molecule can desorb instead, so this doesn't rank gases by how readily they react.", "rates": [{"celsius": 400, "log10_per_second": {"r²SCAN+rVV10": null, "CCSD(T) on a cluster": null, "HSE06-D3(BJ)": 1.9, "rev-vdW-DF2": null, "RPBE": null, "ωB97M-V": null}}]}]}, "states": {"about": "All of these are r²SCAN+rVV10's, unless a key names another method. An atom's number is its place in the cell, and a bonded neighbour is any atom within about 1.3 times the sum of the covalent radii, which at a saddle can be a mere contact. Energies count from the surface before the step, with any arriving gas far away. An imaginary wavenumber is from DFT's curvature along a direction that the optimiser's model gave, so its size is a lower limit. Stiff vibrations are the harmonic ones above 1300 cm⁻¹, of the atoms around the reacting bonds alone. Bader's charges are left out where their basins were doubtful, and on a slab with covalent bonds between like atoms, where their signs can mislead. Löwdin's are on another scale, and are too positive by the electrons that their orbitals miss, as their mean shows. A slab's gap and edges are those of the whole thin slab at its k-points, surface states and underside included, so they aren't the material's own. Those points omit Γ, so they can overstate even the slab's gap, and serve only to compare states. Where a molecule has no bound empty level, its LUMO is a state of its box. The dipole is the whole cell's, and is positive where its positive end is on top.", "in_order": [{"state": "the surface before the step", "is": "a minimum", "lengths_Å": {"Si11–Cl159": 2.05}, "bonded_neighbours_Å": {"Si11": "Cl159 2.05, Si27 2.34, Si12 2.40, Ge23 2.37", "Cl159": "Si11 2.05"}, "loewdin_charges_e": {"Si11": 0.4, "Cl159": -0.18, "mean of all atoms": 0.04}, "gap_eV": {"r²SCAN+rVV10": 1.71, "HSE06-D3(BJ)": 2.14}, "band_edges_from_the_vacuum_eV": {"r²SCAN+rVV10": {"highest_filled": -6.29, "lowest_empty": -4.58}, "HSE06-D3(BJ)": {"highest_filled": -6.59, "lowest_empty": -4.45}}, "dipole_e_Å": -1.49}, {"state": "the arriving gas", "is": "a molecule of H₂", "lengths_Å": {"H161–H162": 0.74}, "stiff_vibrations_per_cm": [4431], "bonded_neighbours_Å": {"H161": "H162 0.74", "H162": "H161 0.74"}, "loewdin_charges_e": {"H161": 0.04, "H162": 0.04, "mean of all atoms": 0.04}, "homo_lumo_gap_eV": {"r²SCAN+rVV10": 10.91, "HSE06-D3(BJ)": 11.48}}, {"state": "the path's start", "is": "a minimum", "energy_eV": -0.03, "lengths_Å": {"H161–Si11": 4.93, "H162–Cl159": 3.45, "H161–H162": 0.74, "Si11–Cl159": 2.05}, "stiff_vibrations_per_cm": [4412], "bonded_neighbours_Å": {"Si11": "Cl159 2.05, Si27 2.34, Si12 2.40, Ge23 2.37", "Cl159": "Si11 2.05", "H161": "H162 0.74", "H162": "H161 0.74"}, "loewdin_charges_e": {"Si11": 0.4, "Cl159": -0.18, "H161": 0.04, "H162": 0.04, "mean of all atoms": 0.04}, "gap_eV": {"r²SCAN+rVV10": 1.71, "HSE06-D3(BJ)": 2.14}, "dipole_e_Å": -1.49}, {"state": "the saddle", "is": "a saddle", "energy_eV": 1.92, "lengths_Å": {"H161–Si11": 1.7, "H162–Cl159": 1.76, "H161–H162": 0.89, "Si11–Cl159": 2.62}, "angles_deg": {"H162–H161–Si11": 84, "Cl159–Si11–H161": 71, "H161–H162–Cl159": 160, "Si11–Cl159–H162": 45}, "imaginary_wavenumber_per_cm": 664, "stiff_vibrations_per_cm": [1412, 2391], "bonded_neighbours_Å": {"Si11": "H161 1.70, H162 1.84, Si27 2.32, Si12 2.40, Ge23 2.36, Cl159 2.62", "Cl159": "Si11 2.62", "H161": "H162 0.89, Si11 1.70", "H162": "H161 0.89, Si11 1.84"}, "loewdin_charges_e": {"Si11": 0.38, "Cl159": -0.41, "H161": 0.04, "H162": 0.21, "mean of all atoms": 0.04}, "gap_eV": {"r²SCAN+rVV10": 1.71, "HSE06-D3(BJ)": 2.14}, "dipole_e_Å": -1.43}, {"state": "the path's end", "is": "a minimum", "energy_eV": 0.59, "lengths_Å": {"H161–Si11": 1.49, "H162–Cl159": 1.29, "H161–H162": 2.89, "Si11–Cl159": 4.37}, "stiff_vibrations_per_cm": [2197, 2830], "bonded_neighbours_Å": {"Si11": "H161 1.49, Si27 2.34, Si12 2.40, Ge23 2.38", "Cl159": "H162 1.29", "H161": "Si11 1.49", "H162": "Cl159 1.29"}, "loewdin_charges_e": {"Si11": 0.18, "Cl159": -0.2, "H161": -0.01, "H162": 0.25, "mean of all atoms": 0.04}, "gap_eV": {"r²SCAN+rVV10": 1.73, "HSE06-D3(BJ)": 2.16}, "dipole_e_Å": -1.59}, {"state": "the surface after the step", "is": "a minimum", "lengths_Å": {"H161–Si11": 1.49}, "stiff_vibrations_per_cm": [2197], "bonded_neighbours_Å": {"Si11": "H161 1.49, Si27 2.34, Si12 2.40, Ge23 2.38", "H161": "Si11 1.49"}, "loewdin_charges_e": {"Si11": 0.18, "H161": -0.01, "mean of all atoms": 0.04}, "gap_eV": {"r²SCAN+rVV10": 1.72, "HSE06-D3(BJ)": 2.15}, "band_edges_from_the_vacuum_eV": {"r²SCAN+rVV10": {"highest_filled": -6.27, "lowest_empty": -4.55}, "HSE06-D3(BJ)": {"highest_filled": -6.56, "lowest_empty": -4.41}}, "dipole_e_Å": -1.45}, {"state": "the leaving gas", "is": "a molecule of HCl", "lengths_Å": {"H162–Cl159": 1.28}, "stiff_vibrations_per_cm": [2970], "bonded_neighbours_Å": {"Cl159": "H162 1.28", "H162": "Cl159 1.28"}, "loewdin_charges_e": {"Cl159": -0.19, "H162": 0.28, "mean of all atoms": 0.05}, "homo_lumo_gap_eV": {"r²SCAN+rVV10": 7.77, "HSE06-D3(BJ)": 8.29}}]}, "structures": {"about": "Positions in Å of the reacting groups and the atoms that hold them, with the vacuum along +z. The slab is periodic in its plane, so two bonded atoms may be printed a cell apart. The minima and saddles are r²SCAN+rVV10's.", "the path's start": "Si11 8.43 7.76 15.32; Si12 10.83 7.71 15.33; Ge23 7.78 5.81 14.12; Si27 7.83 9.62 14.04; Cl159 7.69 7.79 17.23; H161 9.91 9.66 19.61; H162 9.18 9.62 19.75", "the saddle": "Si11 8.44 7.76 15.18; Si12 10.84 7.70 15.28; Ge23 7.79 5.77 14.10; Si27 7.84 9.66 13.99; Cl159 6.03 7.96 16.18; H161 8.54 7.84 16.88; H162 7.65 7.89 16.84", "the path's end": "Si11 8.42 7.77 15.35; Si12 10.82 7.71 15.33; Ge23 7.78 5.83 14.13; Si27 7.84 9.61 14.02; Cl159 6.73 6.77 19.25; H161 7.88 7.83 16.73; H162 7.00 5.74 18.52"}, "run_times": ["relaxations with the learned potential PET-MAD and D3(BJ) (160 atoms): 45 s on 8 vCPUs (AMD EPYC).", "search for the step's paths with the learned potential PET-MAD and D3(BJ) (162 atoms): 1,160 s on 16 vCPUs (AMD EPYC).", "r²SCAN+rVV10 relaxation in our DFT code, with the learned potential PET-MAD choosing the steps, 4 runs (160 to 162 atoms): 108 to 150 s each on 16 vCPUs (AMD EPYC).", "r²SCAN+rVV10 single point in our DFT code, with a search for lower electronic states, 7 runs (160 to 162 atoms): 201 to 307 s each on 16 vCPUs (AMD EPYC, Intel Xeon).", "r²SCAN+rVV10 relaxation of a molecule in our DFT code, with the learned potential PET-MAD choosing the steps, 2 runs (2 atoms): 15 to 17 s each on 8 vCPUs (AMD EPYC, Intel Xeon).", "r²SCAN+rVV10 single point of a molecule in our DFT code, with a search for lower electronic states, 2 runs (2 atoms): 17 to 18 s each on 8 vCPUs (AMD EPYC, Intel Xeon).", "r²SCAN+rVV10 search for saddles and their ends in our DFT code, with the learned potential PET-MAD choosing the steps (162 atoms): 1,227 s on 16 vCPUs (AMD EPYC).", "rev-vdW-DF2 single point of a molecule in our DFT code, with a search for lower electronic states, 2 runs (2 atoms): 9 to 11 s each on 8 vCPUs (AMD EPYC, Intel Xeon).", "RPBE single point of a molecule in our DFT code, with a search for lower electronic states, 2 runs (2 atoms): 6 s each on 8 vCPUs (AMD EPYC, Intel Xeon).", "HSE06-D3(BJ) single point of a molecule in our DFT code, with a search for lower electronic states, 2 runs (2 atoms): 9 to 15 s each on 8 vCPUs (AMD EPYC).", "ωB97M-V single point of a molecule in our DFT code, with a search for lower electronic states, 2 runs (2 atoms): 22 to 40 s each on 8 vCPUs (AMD EPYC, Intel Xeon).", "rev-vdW-DF2 single point in our DFT code, with a search for lower electronic states (160 atoms): 174 s on 16 vCPUs (AMD EPYC).", "RPBE single point in our DFT code, with a search for lower electronic states (160 atoms): 176 s on 16 vCPUs (AMD EPYC).", "HSE06-D3(BJ) single point in our DFT code, with a search for lower electronic states (160 atoms): 31 s on one H200.", "ωB97M-V single point in our DFT code, with a search for lower electronic states (160 atoms): 118 s on one H200.", "rev-vdW-DF2 single points on 4 structures in our DFT code, with a search for lower electronic states (162 atoms): 750 s on 16 vCPUs (AMD EPYC).", "RPBE single points on 4 structures in our DFT code, with a search for lower electronic states (162 atoms): 539 s on 16 vCPUs (AMD EPYC).", "HSE06-D3(BJ) single points on 4 structures in our DFT code, with a search for lower electronic states (162 atoms): 121 s on one H200.", "ωB97M-V single points on 4 structures in our DFT code, with a search for lower electronic states (162 atoms): 392 s on one H200.", "r²SCAN+rVV10 force constants by finite differences in our DFT code, 5 runs (160 to 162 atoms): 818 to 1,319 s each on 16 vCPUs (AMD EPYC, Intel Xeon).", "r²SCAN+rVV10 force constants by finite differences in our DFT code, 2 runs (2 atoms): 22 to 28 s each on 8 vCPUs (AMD EPYC).", "single points of a molecule or a capped cluster in HSE06-D3(BJ), ωB97M-V, r²SCAN+rVV10, in a triple-zeta basis, in our DFT code, 7 runs (2 to 16 atoms): 5 to 18 s each on 8 vCPUs (AMD EPYC).", "CCSD(T) of a molecule or a capped cluster in a triple-zeta basis, with MP2 in a quadruple-zeta one, in our DFT code, 4 runs (14 to 16 atoms): 46 to 66 s each on 16 vCPUs (AMD EPYC).", "CCSD(T) of a molecule or a capped cluster in a triple-zeta basis, with MP2 in a quadruple-zeta one, in our DFT code, 3 runs (2 to 14 atoms): 5 to 56 s each on 8 vCPUs (AMD EPYC)."]}